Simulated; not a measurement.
{"formula": "C12H7FO3", "space_group": "P-1", "property": "relaxed structure and formation energy", "method": {"name": "r²SCAN+rVV10", "program": "dft", "known_error": "On molecular and organic crystals with hydrogen in our tests, none with a Hubbard U, it put 14 formation energies 0.1 eV per atom below their measured enthalpies, and made volumes 5% too small, on average. Its competing phases and elements may have used any of our builds. Put on one zero, their energies agreed within 0.13 meV per atom in nine of ten, but about one magnetic run in fifty ended in another state."}, "notes": ["The hull is built from a list of measured and predicted phases of these elements, in the same method. Most of those were relaxed by a learned potential and then loosely by DFT, which in a few left the potential's cell as it was.", "The formation energy leaves out zero-point energy, which matters with so much hydrogen.", "The cohesive energy is relative to free atoms, and not to free molecules.", "An organic compound can lie far above the hull and still keep, since its bonds change only over high barriers.", "The groups are judged by their atoms' distances, and leave out bonds to metals.", "A label such as C1 counts that element's sites, in the structure's order.", "The formation energy is relative to graphite, H₂ molecules, O₂ molecules and F₂ molecules.", "Our list of phases has no other structure of this formula, so none was compared.", "In a crystal of molecules, the gap in r²SCAN+rVV10 was typically 35 to 45% narrower than by G₀W₀ in our tests."], "structure": {"cell": {"a": 3.667, "b": 6.195, "c": 18.867, "alpha": 91.73, "beta": 92.65, "gamma": 91.23}, "sites": [["C", "2i", -0.0165, 0.4044, 0.4065], ["C", "2i", 0.0554, 0.2753, 0.8233], ["C", "2i", 0.0879, 0.5655, 0.6647], ["C", "2i", 0.1045, 0.4206, 0.769], ["C", "2i", 0.1349, 0.7915, 0.5674], ["C", "2i", 0.1617, 0.219, 0.9541], ["C", "2i", 0.1875, 0.3437, 0.889], ["C", "2i", 0.2681, 0.7188, 0.711], ["C", "2i", 0.2779, 0.6208, 0.7791], ["C", "2i", 0.3127, 0.9439, 0.6132], ["C", "2i", 0.3845, 0.9153, 0.6847], ["C", "2i", 0.423, 0.6874, 0.8474], ["H", "2i", 0.017, 0.0668, 0.9414], ["H", "2i", 0.0206, 0.3105, 0.9945], ["H", "2i", 0.08, 0.8811, 0.1838], ["H", "2i", 0.0896, 0.8279, 0.512], ["H", "2i", 0.1299, 0.5253, 0.4399], ["H", "2i", 0.4327, 0.1869, 0.9771], ["H", "2i", 0.5254, 0.0397, 0.7175], ["O", "2i", 0.0115, 0.6166, 0.2994], ["O", "2i", 0.3585, 0.5385, 0.9006], ["O", "2i", 0.4058, 0.1489, 0.1343], ["F", "2i", 0.423, 0.132, 0.5852]], "relaxed_in": "r²SCAN+rVV10", "before_relaxation": {"source": "a measured one from the Crystallography Open Database", "space_group": "P-1", "cell": {"a": 3.744, "b": 6.37, "c": 19.022, "alpha": 91.67, "beta": 90.86, "gamma": 93.7}, "sites": [["C", "2i", 0.0034, 0.4065, 0.4037], ["C", "2i", 0.0447, 0.2794, 0.8241], ["C", "2i", 0.0698, 0.5655, 0.666], ["C", "2i", 0.0908, 0.4231, 0.7695], ["C", "2i", 0.1145, 0.786, 0.5695], ["C", "2i", 0.1623, 0.2248, 0.9527], ["C", "2i", 0.1798, 0.3465, 0.8875], ["C", "2i", 0.2505, 0.7172, 0.7106], ["C", "2i", 0.2627, 0.6205, 0.7781], ["C", "2i", 0.2926, 0.9379, 0.6136], ["C", "2i", 0.367, 0.912, 0.6834], ["C", "2i", 0.4099, 0.6887, 0.8453], ["H", "2i", 0.0332, 0.0916, 0.9433], ["H", "2i", 0.0419, 0.302, 0.9883], ["H", "2i", 0.0714, 0.8531, 0.1832], ["H", "2i", 0.0746, 0.8132, 0.5224], ["H", "2i", 0.1253, 0.5107, 0.4317], ["H", "2i", 0.4006, 0.202, 0.9689], ["H", "2i", 0.4877, 0.0172, 0.7111], ["O", "2i", 0.0287, 0.6161, 0.2975], ["O", "2i", 0.3521, 0.5429, 0.8981], ["O", "2i", 0.424, 0.1465, 0.1384], ["F", "2i", 0.4031, 0.1246, 0.5845]]}}, "values": {"formation_energy_eV_per_atom": -0.307, "energy_above_hull_meV_per_atom": 268, "cohesive_energy_eV_per_atom": 5.45, "band_gap_eV": 2.78, "gap_is_direct": false, "least_direct_gap_eV": 3.02, "density_g_per_cm3": 1.69, "volume_Å3_per_atom": 9.3, "magnetic_order": "none", "covalent_groups_of_non_metals_per_formula_unit": {"C12H7FO3": 1}, "dimensions_of_bonding": 0, "is_polar": false, "nearest_neighbours_Å": {"C–H": 1.08, "C–O": 1.21, "C–C": 1.36, "C–F": 1.36}, "neighbours": {"C1, C2, C5 and C11": "1 H at 1.08 Å and 2 C at 1.36 to 1.40 Å (C–C–C 115 to 120°)", "C3, C4 and C7": "2 C at 1.36 to 1.48 Å and 1 O at 1.35 to 1.38 Å", "C6": "3 H at 1.09 Å and 1 C at 1.48 Å", "C8 and C9": "3 C at 1.39 to 1.44 Å", "C10": "1 F at 1.36 Å and 2 C at 1.38 and 1.39 Å", "C12": "2 O at 1.21 and 1.41 Å and 1 C at 1.42 Å", "H1, H2, H3, H4, H5, H6 and H7": "1 C at 1.08 to 1.09 Å", "O1 and O2": "2 C at 1.35 to 1.41 Å (106 to 124° apart)", "O3": "1 C at 1.21 Å", "F": "1 C at 1.36 Å"}, "lowest_mixture_of_other_formulas": [{"formula": "C", "share_of_atoms": 0.522}, {"formula": "H2O", "space_group": "R-3", "share_of_atoms": 0.261, "formation_energy_eV_per_atom": -1.067, "structure_is_from": "the Materials Project"}, {"formula": "(H3O)F", "space_group": "Pnma", "share_of_atoms": 0.217, "formation_energy_eV_per_atom": -1.363, "structure_is_from": "the Materials Project"}], "energy_above_that_mixture_meV_per_atom": 268}, "measured": ["Measured at 120 K: a = 3.744 Å, b = 6.370 Å, c = 19.022 Å, α = 91.67°, β = 90.86° and γ = 93.70° (Burns et al., Dalton transactions, 2010; COD 7030435). The relaxed volume is 5.4% smaller. In the measured cell, the relaxed fractional coordinates put every atom but H within 0.11 Å of its measured place, and every H within 0.23 Å. A measured place of H is often rough, above all where it was found with X-rays, which hardly see H and put it too near the atom that it is bonded to.", "Measured: volume 9.89 Å³/atom (170 K, diffraction).", "Measured: volume 9.90 Å³/atom (120 K, diffraction)."], "notes_on_the_results": {"notes": ["DFT reaches this structure both by itself and after a learned potential has taken the relaxation's first steps. No distortion of lower symmetry was looked for, except any that an order of spins or orbitals brings, so the crystal may be unstable against one.", "Its volume ends 5% smaller than in the measured structure from which it began. The calculation leaves out thermal and zero-point expansion.", "The strongest bonds, judged by their lengths, form separate C₁₂H₇O₃F groups, and the shortest contact between those is H–O at 2.27 Å. Between atoms other than H it is O–F at 3.15 Å.", "No moments survive from a start with parallel spins.", "The band gap is indirect, from the zone-boundary point k = (0, 0, 0.5) to the zone-boundary point k = (0.5, −0.5, 0). The least direct gap lies at the zone-boundary point k = (0, 0, 0.5). Here k is in the reciprocal axes of the conventional cell."]}, "run_times": {"relaxation_and_ground_state": ["The learned potential PET-MAD, first guess at the structure, which DFT may not use (46 atoms): 32 s on 4 vCPUs (AMD EPYC).", "r²SCAN+rVV10 single point, 2 runs (46 atoms, spin-polarised): 13 s (20 k-points) and 19 s (24 k-points) on 16 vCPUs (Intel Xeon).", "r²SCAN+rVV10 relaxation, 5 runs (46 atoms): from 13 s (24 k-points, 2 steps) to 37 s (20 k-points, 14 steps) on 16 vCPUs (Intel Xeon), summing to 2.0 min.", "r²SCAN+rVV10 single point with band energies, 2 runs (46 atoms, 24 k-points): 17 s (bands at 38 k-points) and 28 s (bands at 113 k-points) on 16 vCPUs (Intel Xeon).", "Together these used 55 vCPU-minutes."]}}